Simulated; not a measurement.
{"formula": "AgCoO2", "space_group": "P6_3/mmc", "property": "point defect", "of": {"defect": "interstitial H"}, "method": {"name": "DD-RSH-CAM supercell at one k-point, with the atoms held where r²SCAN left them after a search in PBEsol, and corrected for its size", "program": "VASP 6.6.1, with our DFT code for the band gap and the permittivities, and pydefect 0.10.1 for the correction", "known_error": "Hydrogen's levels were 0.13 eV from measured ones on average in eight semiconductors."}, "notes": ["Charges from +1 to −1 were calculated, in a supercell of 96 atoms whose images lie 9.9 Å apart. There, at one mean-value k-point, away from Γ, VASP relaxed eleven defect structures with PBEsol, and then, with r²SCAN, the best at each charge that the defect held. A relaxation stops, often at its first step in the second functional, once it is predicted to gain under 4 meV more in the first or 8 meV in the second, and that gain is counted. One that runs out of steps may have up to 50 meV left. The size correction (after Kumagai and Oba) uses a static permittivity of 11.3 to 13.0 by axis.", "VASP then ran DD-RSH-CAM on three of the defect's structures and on the perfect cell, with the atoms held. Those are the states that were stable in r²SCAN or might become so, and the hybrid hasn't tested any other charge. The valence-band top is the perfect cell's highest level, moved by r²SCAN's step from its k-point to the true top, and the gap of 3.4 eV is DD-RSH-CAM's by our DFT code. DD-RSH-CAM's share of exact exchange falls from 100% at short range to 10% at long range, which is the inverse of the crystal's electronic permittivity, and is half way between at 0.3 Å. Where a band edge is made of d levels whose shell isn't full, DD-RSH-CAM's gap can be far too wide: by 1 to 3 eV in the monoxides from MnO to NiO (Liu et al., 2020, J. Phys.: Condens. Matter 32, 015502). In our tests it is 0.7 eV too wide in TiO₂, whose shell is empty, and in LiCoO₂, whose cobalt has no moment, it is 6.5 eV where HSE06 gives 4.2.", "Only its likeliest places were calculated, so a lower one may have been missed. Only the nearest neighbours are listed, so longer bonds may be left out. The host's Co may turn high-spin beside a defect, which wasn't sought, so lower states may have been missed.", "The remaining notes are on the crystal's structure and ground state.", "r²SCAN puts Cu's and Ag's filled d levels too high, so such a compound's gap is typically 0.8 to 1.5 eV too narrow, and can close."], "caution": "Some of these results are doubtful; see the notes after them.", "values": {"host_band_gap_eV": 3.38, "stable_charges": null, "transition_levels": null}, "structure": {"cell": {"a": 2.859, "c": 12.282}, "sites": [["Ag", "2c", "1/3", "2/3", 0.25], ["Co", "2a", 0, 0, 0], ["O", "4f", "1/3", "2/3", 0.0778]], "relaxed_in": "r²SCAN", "starting_structure": "a calculated one from the Materials Project"}, "ground_state": {"method": "r²SCAN", "program": "our DFT code", "energy_above_hull_meV_per_atom": 0, "magnetic_order": "none"}, "notes_on_the_results": {"notes": ["A charge of −1 isn't counted, since its last carriers may belong to the host, and stay near the defect only in so small a cell. But it may be a real state of the defect.", "As the Fermi level rises through the gap, the defect's charge seems to go from +1 to −1. (+1/−1) isn't settled, and came out 2.73 eV above the valence-band top and 0.65 eV below the conduction-band bottom. It takes more than one electron at once (negative U), and there the charge 0 lies 0.28 eV higher.", "Counting from the valence-band top, the study from r²SCAN's energies, in HSE06's gap of 2.8 eV, has (+1/0) at 2.15 eV. That puts (+1/0) 0.61 eV below HSE06's conduction-band bottom.", "At a charge of +1, it has 1 O at 0.99 Å. At a charge of −1, it has 3 Ag at 1.78 Å."]}, "run_times": {"this_property": ["Our DFT code, r²SCAN DFPT permittivity and Born charges with their ground state (8 atoms, 363 k-points, further k-points of its own for the field's response): 32 s on 4 vCPUs (Intel Xeon 6975P-C).", "Our DFT code, RPA@r²SCAN dielectric matrix at one q-point with its ground state (8 atoms, 9 k-points, 781 empty bands, 150 eV screening cutoff): 15 s on 4 vCPUs (Intel Xeon).", "Our DFT code, DD-RSH-CAM single point (8 atoms, 300 k-points): 43 s on 16 vCPUs (Intel Xeon).", "Our DFT code, DD-RSH-CAM's screened stand-in single point with band energies (8 atoms, 300 k-points, bands at 4 k-points): 2.0 min on 16 vCPUs (Intel Xeon).", "Our DFT code, r²SCAN single point (8 atoms, 128 k-points): 3 s on 4 vCPUs (AMD EPYC 9R45).", "Our DFT code, HSE06 single point with band energies (8 atoms, 300 k-points, bands at 4 k-points): 50 s on 16 vCPUs (Intel Xeon).", "Our DFT code, r²SCAN single point with band energies (8 atoms, 300 k-points, bands at 4 k-points): 6 s on 4 vCPUs (Intel Xeon).", "Our DFT code, r²SCAN DFPT Γ-point phonons, permittivity and Born charges with their ground state (8 atoms, 363 k-points, further k-points of its own for the field's response): 21 s on 16 vCPUs (AMD EPYC).", "pydefect, finite-size charge corrections, 13 runs: 2 to 4 s each on 4 vCPUs (Intel Xeon), summing to 32 s.", "Its runs, timed or not, include those on the perfect crystal, and the semilocal search for the defect's structures."]}}